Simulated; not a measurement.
{"formula": "Ba3Mo2O7", "space_group": "I4/mmm", "property": "a calculation that gave no result", "of": {"calculation": "the phonons' Boltzmann equation", "settings": {"functional": "r2SCAN+U", "temperature": 300, "grain": 100}}, "method": {"name": "the phonons' Boltzmann equation, for the crystal as relaxed in r²SCAN+U (U = 2.7 eV on Mo)", "program": "dft"}, "notes": ["Those differ slightly, which adds to the error of any difference between the runs, and can by itself fail a check.", "The remaining notes are on the crystal's structure and ground state.", "The gap in r²SCAN+U may be too narrow, but a U on Mo or W can also open a gap in a crystal that is really a metal.", "r²SCAN+U can choose the wrong magnetic order, or give one to a crystal that really has none."], "caution": "Some of these results are doubtful; see the notes after them.", "structure": {"cell": {"a": 4.136, "c": 21.061}, "sites": [["Ba", "2a", 0, 0, 0], ["Ba", "4e", 0, 0, 0.1825], ["Mo", "4e", 0, 0, 0.4058], ["O", "2b", 0, 0, 0.5], ["O", "4e", 0, 0, 0.311], ["O", "8g", 0, 0.5, 0.0945]], "relaxed_in": "r²SCAN+U (U = 2.7 eV on Mo)", "starting_structure": "a calculated one, made by putting other elements into a structure from the Materials Project or the Crystallography Open Database and relaxing it with the learned potential PET-OMat"}, "ground_state": {"method": "r²SCAN+U", "program": "dft", "energy_above_hull_meV_per_atom": 20, "magnetic_order": "antiferromagnetic", "kind_of_order_is_decided_in_this_method": false}, "notes_on_the_results": {"notes": ["The conductivity isn't settled, since the fitted force constants miss the harmonic forces by 17.1%, where the limit is 15%. That is a failure of the fit, which in a magnet or a metal can come of the electrons changing their state as the atoms move.", "The remaining notes are on the crystal's structure and ground state.", "The crystal lies 20 meV per atom above another structure of this formula, one built by analogy in space group I4/mmm too, with much the same sites.", "The magnetic order is undecided, since a last start reached a state below the one that is given, and no other orders were tried there.", "Against the structure on which the magnetic orders were first compared, the lowest one's relaxation strains the crystal by up to 2.8% and shifts atoms by up to 0.06 Å.", "Relaxed from bonds that are long and short in turn from ion to ion, which the starting structure's symmetry forbids, the crystal reaches a state with opposed spins that lies 44 meV per Mo below the state that is given, with a gap of about 0.8 eV. That shifts atoms by up to 0.06 Å, and the gain includes any tilts or other moves that come with it. So it would distort, and the values are the undistorted crystal's."]}, "run_times": {"this_calculation": ["Drawing of randomly displaced supercells: 1 s on 4 vCPUs (Intel Xeon).", "r²SCAN+U single point, 17 runs (spin-polarised): from 3.8 min (72 atoms, 2×2×2 k-mesh) to 47 min (120 atoms, 2×2×2 k-mesh) on 16 vCPUs (AMD EPYC), summing to 4.8 h.", "r²SCAN+U single point, 11 runs (spin-polarised): from 13 min (96 atoms, 4 k-points) to 54 min (120 atoms, 6 k-points) on 32 vCPUs, summing to 5.2 h.", "r²SCAN+U single point, 16 runs (spin-polarised): from 1.8 min (72 atoms, 2×2×2 k-mesh) to 16 min (120 atoms, 2×2×2 k-mesh) on 16 vCPUs (AMD EPYC), summing to 88 min.", "r²SCAN+U single point, with its SCF unconverged, 10 runs (spin-polarised): from 7.9 min (96 atoms, 4 k-points) to 29 min (120 atoms, 6 k-points) on 16 vCPUs (AMD EPYC), summing to 2.3 h.", "PBEsol+U single point, 6 runs (24 atoms, spin-polarised): from 18 s to 36 s (both of those: 32 k-points) on 4 vCPUs (AMD EPYC), summing to 2.5 min.", "PBEsol+U search for the lowest filling of the orbitals, 3 runs (24 atoms, 15 k-points, spin-polarised, light settings): 20 s to 3.0 min each on 4 vCPUs (AMD EPYC), summing to 6.2 min.", "PBEsol+U relaxation, 4 runs (24 atoms, spin-polarised): from 11 s (32 k-points, 2 steps) to 37 s (128 k-points, 2 steps) on 16 vCPUs (AMD EPYC), summing to 85 s.", "PBEsol+U single point with band energies, 2 runs (24 atoms, 128 k-points, spin-polarised): 30 s (bands at 22 k-points) and 49 s (bands at 50 k-points) on 16 vCPUs (AMD EPYC).", "PBEsol+U DFPT permittivity and Born charges with their ground state (24 atoms, 64 k-points, 256-point k-mesh for the field's response in a reduced basis, spin-polarised): 7.4 min on 16 vCPUs (AMD EPYC).", "phono3py, harmonic phonons, after a fit of force constants to given forces (12 atoms, 726 q-points): 35 s on 16 vCPUs (AMD EPYC).", "Together these used 307 vCPU-hours."]}}